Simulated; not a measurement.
{"formula": "La2PdAu3Sn4", "space_group": "P-4m2", "property": "Mössbauer parameters", "of": {"nucleus": "197Au"}, "method": {"name": "r²SCAN", "program": "dft", "known_error": "Those of linear gold(I) were 11 to 38% too small, and those of square-planar gold(III) up to 1.9 mm/s off, most of all where the measured one is near zero."}, "notes": ["Spin–orbit coupling is left out, which can move the gradients at and beside Au and Sn. In our tests it moved some heavy elements' by next to nothing, and Bi's in Bi₂Se₃ by over half.", "The line was fitted to shifts from −1.47 to +2.45 mm/s, so one outside that range may be further off."], "values": {"sites": {"Au1": {"isomer_shift_mm_per_s": null, "quadrupole_splitting_mm_per_s": -1.01, "Vzz_1e21_V_per_m2": -9.55, "asymmetry": 0, "Vzz_axis": "along c"}, "Au2": {"isomer_shift_mm_per_s": null, "quadrupole_splitting_mm_per_s": -0.47, "Vzz_1e21_V_per_m2": -4.39, "asymmetry": 0.04, "Vzz_axis": "along c (towards a neighbouring Sn)"}}}, "structure": {"cell": {"a": 4.643, "c": 11.17}, "sites": [["La", "2g", 0, 0.5, 0.2343], ["Pd", "1a", 0, 0, 0], ["Au", "1b", 0.5, 0.5, 0], ["Au", "2g", 0, 0.5, 0.6387], ["Sn", "1c", 0.5, 0.5, 0.5], ["Sn", "1d", 0, 0, 0.5], ["Sn", "2g", 0, 0.5, 0.876]], "relaxed_in": "r²SCAN", "starting_structure": "a calculated one from the Alexandria database"}, "ground_state": {"method": "r²SCAN", "program": "dft", "energy_above_hull_meV_per_atom": 20, "magnetic_order": "none"}, "notes_on_the_results": {"notes": ["The parameters are for atoms at rest. Velocities are for the γ ray of 77.3 keV. The splitting has the sign of eQVzz, for the ground level's tabulated quadrupole moment Q of +547 mb (Stone, IAEA, INDC(NDS)-0833, 2021). A site's number counts its element's sites in the structure's order.", "At Au1 the isomer shift comes out as +2.61 mm/s.", "At Au2 the isomer shift comes out as +3.33 mm/s.", "By Löwdin's projections in the DFT code, Au1's d orbitals hold 9.61 electrons, and dxy + dx²−y² − (dxz + dyz)/2 − dz² is +0.02, with z along the axis of Vzz; Au2's d orbitals hold 9.60 electrons, and dxy + dx²−y² − (dxz + dyz)/2 − dz² is +0.01, with z along the axis of Vzz. These counts move charge from anions to cations, so they compare only between sites with like neighbours, and to about 0.03 electron. A positive imbalance makes Vzz more positive, but uneven p orbitals, which aren't counted, often outweigh it.", "The isomer shift is against a source in Pt, from the density at the nucleus by a straight line that is fitted to the measured shifts of 12 sites. It misses those by nearly a fifth of their range, so the shift isn't given as a value."]}, "run_times": {"this_property": ["r²SCAN single point with electric field gradients (10 atoms, 1,620 k-points): 3.4 min on 4 vCPUs (Intel Xeon).", "r²SCAN single point with electric field gradients on a coarser k-mesh as a check (10 atoms, 768 k-points): 91 s on 4 vCPUs (Intel Xeon).", "r²SCAN single point (10 atoms, 384 k-points): 47 s on 4 vCPUs (AMD EPYC).", "Together these used 23 vCPU-minutes."]}}